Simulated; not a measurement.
{"formula": "Ba3P2Se8", "space_group": "P2_1/c", "property": "point defect", "of": {"defect": "N on Se's site", "site": ["Se", "4e", 0.1248, 0.5472, 0.1537]}, "method": {"name": "r²SCAN+rVV10 supercell at one k-point, searched from several starting structures in PBEsol, corrected for its size, and set against HSE06's band edges", "program": "VASP 6.6.1, with our DFT code for the band edges and the permittivity, and pydefect 0.10.1 for the correction", "known_error": "Twenty-four acceptors' levels were 0.26 eV from measured ones on average, and mostly too deep, and localised holes were up to 0.8 eV too deep; formation energies were 0.5 eV off for Schottky and Frenkel pairs, nearly all in halides, and a like calculation of neutral oxygen vacancies was 0.8 eV off."}, "notes": ["N₂ is taken as no richer than at 1000 K and 1 bar, and all else is at 0 K.", "Only the nearest neighbours are listed, so longer bonds may be left out.", "The remaining notes are on the crystal's structure and ground state.", "The gap in r²SCAN+rVV10 is typically 20 to 30% too narrow, by our tests."], "caution": "Some of these results are doubtful; see the notes after them.", "structure": {"cell": {"a": 18.019, "b": 6.888, "c": 12.241, "beta": 89.69}, "sites": [["Ba", "4e", 0.0783, 0.0083, 0.1478], ["Ba", "4e", 0.2545, 0.0682, 0.4719], ["Ba", "4e", 0.4231, 0.516, 0.3271], ["P", "4e", 0.1389, 0.5459, 0.3326], ["P", "4e", 0.3619, 0.0206, 0.1673], ["Se", "4e", 0.0695, 0.716, 0.8975], ["Se", "4e", 0.0908, 0.2309, 0.8927], ["Se", "4e", 0.1248, 0.5472, 0.1537], ["Se", "4e", 0.2486, 0.5856, 0.409], ["Se", "4e", 0.2513, 0.1429, 0.2005], ["Se", "4e", 0.3781, 0.7345, 0.0913], ["Se", "4e", 0.4199, 0.0098, 0.326], ["Se", "4e", 0.421, 0.2345, 0.0646]], "relaxed_in": "r²SCAN+rVV10", "starting_structure": "a calculated one from the Materials Project"}, "values": {"host_band_gap_eV": 2.04, "stable_charges": [0, -1], "further_charges_may_be_stable": true, "transition_levels": [{"charges": "0/-1", "above_valence_band_eV": 0.68, "below_conduction_band_eV": 1.36, "kind": "hole localised at the defect"}], "formation_energy_with_fermi_level_at_valence_band_top_eV": {"0": 2.63, "-1": 3.31}, "formation_energy_with_fermi_level_in_mid_gap_eV": 2.29, "growth_for_these_energies": {"favours_the_defect": "most", "chemical_potentials_from_elements_at_0_K_eV": {"N": -1.03, "Se": -0.14}, "in_equilibrium_with": ["the phases into which the crystal would decompose, in its place", "N₂ gas at 1000 K and 1 bar", "solid BaSe from the Materials Project", "solid BaSe₃ from the Materials Project"]}, "unpaired_electrons": {"0": 1, "-1": 0}, "capture_of_a_carrier": {"charge_before": 0, "captures": "electron", "zero_phonon_line_eV": 1.36, "relaxation_energy_eV": 0.65, "mean_phonon_energy_meV": 37, "huang_rhys_factor": null, "classical_barrier_to_nonradiative_capture_eV": 0.19, "emission_peak_if_radiative_eV": 0.71, "emission_width_at_300_K_eV": 0.47}}, "ground_state": {"method": "r²SCAN+rVV10", "program": "our DFT code", "energy_above_hull_meV_per_atom": 7, "magnetic_order": "none"}, "notes_on_the_results": {"notes": ["Charges from +1 to −1 were calculated, in a supercell of 104 atoms whose images lie 13.8 Å apart. There, at one mean-value k-point, away from Γ, VASP relaxed 14 defect structures with PBEsol, and then, with r²SCAN+rVV10, the best at each charge that the defect held. A relaxation stops, often at its first step in the second functional, once it is predicted to gain under 4 meV more in the first or 8 meV in the second, and that gain is counted. One that runs out of steps may have up to 50 meV left. The size correction (after Kumagai and Oba) uses a static permittivity of 11.2 to 13.6 by axis. Of three sites it is on the one that is lowest at a charge of −1, by 0.07 and 0.29 eV in PBEsol. Its other charges were started only there, and on another site its levels may differ. Of the eight sites that Se has, only three were calculated.", "Aligned by the mean electrostatic potential, HSE06's valence-band top lies 0.31 eV below r²SCAN+rVV10's, and its conduction-band bottom 0.25 eV above r²SCAN+rVV10's, whose gap is 1.48 eV with the supercell's settings. Unless it is said below, a deep level stays put while those edges move, so its depth changes by that edge's shift.", "At the level (0/−1) the hole is localised on and around one N (one with 2 Ba and 1 P neighbours). Its energy is taken from the orbital that it empties, in the distorted cell with that orbital filled, since r²SCAN would spread it out, and moves with the valence-band top from r²SCAN to HSE06. It isn't known whether the defect can turn positive, since no starting structure put a second hole into the first one's distortion.", "At a charge of −1, it has 1 P at 1.55 Å, where Se had 1 P at 2.21 Å, and lies 0.8 Å off the site. At a charge of 0 the defect has the localised hole. 49% of its orbital is on one N, with 32% on one Se nearby. The N's bond to P, of 1.55 Å, lengthens by 0.03 Å, and its 2 bonds to Ba, of 2.66 to 2.70 Å, lengthen by 0.13 Å.", "These energies put the crystal 7 meV per atom above its competing phases of other formulas, which is within the functional's error, so it is taken as level with them, which narrows the chemical potentials' range or fixes them.", "At a charge of 0 the defect can capture an electron from the conduction-band bottom, which frees 1.36 eV. The atoms then move, by 6.5 amu^½ Å in mass-weighted distance, and give 0.65 eV to phonons, so the emission peaks at 0.71 eV. Of that relaxation, 0.12 eV is the correction for the cell's size, mostly for the ions' polarisation beyond it. The motion and its forces are only those within the cell. By the forces that set off that motion, the phonons' mean energy is 37 meV, and so the Huang–Rhys factor is 18. That makes the band 0.37 eV wide at half its height in the cold, and 0.47 eV at 300 K. The two states' parabolas cross 0.19 eV up, which is the classical barrier to capture without light. Any error in HSE06's gap passes into these energies. Stiff modes rule the phonons' mean energy, and far softer ones the atoms' motion, so that Huang–Rhys factor can't be trusted. In our tests in GaN, this method's emission peaks were 0.15 to 0.9 eV too low.", "These further numbers aren't settled. A state at a charge of +1 isn't counted, since this method can't put a further, loosely held hole on the same footing as the trapped first one. If it is counted, then by r²SCAN+rVV10's own states, at +1, 0 and −1, without the trapped one, (+1/−1) lies 0.08 eV above the valence-band top.", "The remaining notes are on the crystal's structure and ground state.", "Learned potentials relaxed some other structures of this formula and put them higher, and DFT didn't calculate them, so one may still be lower."]}, "run_times": {"this_property": ["Our DFT code, r²SCAN single point, 2 runs (52 atoms): 12 s (8 k-points) and 31 s (30 k-points) on 16 vCPUs (AMD EPYC).", "Our DFT code, r²SCAN single point with band energies, 3 runs (52 atoms): from 19 s (8 k-points, bands at 5 k-points) to 51 s (8 k-points, bands at 32 k-points) on 16 vCPUs (AMD EPYC), summing to 1.7 min.", "Our DFT code, HSE06 single point (52 atoms, 4 k-points): 7.3 min on 32 vCPUs (AMD EPYC).", "Our DFT code, r²SCAN DFPT Γ-point phonons, permittivity and Born charges with their ground state (52 atoms, 12 k-points, further k-points of its own for the field's response): 15 min on 16 vCPUs (AMD EPYC).", "pydefect, finite-size charge corrections, 20 runs: 2 to 4 s each on 4 vCPUs, summing to 48 s.", "Its runs, timed or not, include those on the perfect crystal, and any on an element, but not those behind its hull of competing phases."]}}